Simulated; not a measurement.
{"formula": "ZrTi2AgN", "space_group": "P4/mmm", "property": "Bader charges", "method": {"name": "r²SCAN, with Bader's analysis of the density", "program": "our DFT code", "known_error": "In our tests on over 100 crystals, our DFT code's and VASP's mean charges of an element differed by 0.01 e in the median, and by about 0.3 e at most, in perchlorates, where our DFT code's match a calculation with all the electrons."}, "notes": ["A Bader charge is not an oxidation state: in a salt it's usually smaller, and in an alloy it also counts how the atoms share the space.", "Our own script averages the atoms' charges, and gives any maximum of the density on a bond between two like atoms of a non-metal or metalloid to those atoms.", "Electrons between the atoms, as in an electride, count as an atom's unless the density has a maximum there.", "The remaining notes are on the crystal's structure and ground state.", "r²SCAN can give a metal moments that are too large, or that the real one lacks, and can choose the wrong order."], "structure": {"cell": {"a": 4.144, "c": 4.483}, "sites": [["Zr", "1a", 0, 0, 0], ["Ti", "2e", 0, 0.5, 0.5], ["Ag", "1c", 0.5, 0.5, 0], ["N", "1b", 0, 0, 0.5]], "relaxed_in": "r²SCAN", "starting_structure": "a calculated one from the Alexandria database"}, "values": {"mean_charges_e": {"Zr": 1.53, "Ti": 1.23, "Ag": -1.9, "N": -2.08}, "mean_basin_volumes_Å3": {"Zr": 14.3, "Ti": 11.9, "Ag": 26.8, "N": 12.1}}, "ground_state": {"method": "r²SCAN", "program": "our DFT code", "energy_above_hull_meV_per_atom": 75, "magnetic_order": "antiferromagnetic"}, "run_times": {"this_property": ["Our DFT code, r²SCAN single point with Bader charges (10 atoms, 576 k-points, spin-polarised): 88 s on 4 vCPUs (Intel Xeon)."]}}